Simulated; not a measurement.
{"formula": "Cu3VS4", "space_group": "P-43m", "property": "the gap in a hybrid made for molecules, with unscreened exchange at long range", "method": {"name": "a long-range corrected hybrid, starting from the crystal as relaxed in r²SCAN", "program": "dft", "settings": {"hybrid": "CAM-B3LYP"}, "run_in": "CAM-B3LYP", "as_run": ["The DFT code calculated the crystal as relaxed in r²SCAN, with no atom moved, in CAM-B3LYP, which has 19% exact exchange at short range and 65% at long range, with parameters fitted to molecules."], "in_general": "CAM-B3LYP (Yanai et al., 2004) and LC-ωPBE (Vydrov and Scuseria, 2006) lack a crystal's screening. Spin–orbit coupling and zero-point motion are left out. Allowing for those, in our tests CAM-B3LYP's gaps were 1 to 3 eV too wide in semiconductors and main-group oxides, and LC-ωPBE's 4 to 5, reaching 5 and 7 with partly filled d shells. CAM-B3LYP was within about 1 eV in alkali halides and alkaline-earth fluorides. The DFT code gives the levels and the moments. Our own scripts find the band edges, taking levels between the k-mesh's points from a like hybrid of shorter range."}, "notes": ["The DFT code calculated the crystal as relaxed in r²SCAN, with no atom moved, in CAM-B3LYP, which has 19% exact exchange at short range and 65% at long range, with parameters fitted to molecules."], "structure": {"cell": {"a": 5.377}, "sites": [["Cu", "3c", 0, 0.5, 0.5], ["V", "1b", 0.5, 0.5, 0.5], ["S", "4e", 0.2634, 0.2634, 0.2634]], "relaxed_in": "r²SCAN", "starting_structure": "a measured one from the Crystallography Open Database"}, "values": {"band_gap_by_CAM-B3LYP_in_eV": 4.85}, "notes_on_the_results": {"notes": ["Band gap (CAM-B3LYP): 4.85 eV, indirect, from R to X. The least direct gap is 5.10 eV, at M. r²SCAN's own gap is 1.19 eV, and its least direct gap is 1.53 eV."]}, "run_times": {"this_calculation": ["CAM-B3LYP single point (8 atoms, 5×5×5 k-mesh): 14 s on 16 vCPUs (AMD EPYC).", "The DFT code, double-range-separated hybrid single point with band energies (8 atoms, 5×5×5 k-mesh, bands at 5 k-points): 37 s on 16 vCPUs (AMD EPYC).", "Together these used 14 vCPU-minutes."]}}